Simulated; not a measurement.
{"formula": "Cs2Gd2Se3S", "space_group": "P3m1", "property": "effective masses", "method": {"name": "r²SCAN+rVV10 without spin–orbit coupling or phonons, as the bare bands' conductivity masses, averaged over each edge's carriers at 300 K", "program": "The DFT code and BoltzTraP2 26.3.1", "known_error": "We have no test on magnets, whose masses depend strongly on the functional."}, "notes": ["A carrier's mass is the harmonic mean over directions.", "The distance to the next band is the least at one k-point, among the states within 0.1 eV of the edge.", "The masses are averaged over magnetic domains.", "Spin–orbit coupling on its heavy atoms can change the masses markedly.", "The moments are held in their order, which a real crystal may have lost at 300 K. Another order, even of nearly the same energy, can halve or double a heavy mass.", "Values are capped at 50 mₑ. A heavier mass is only rough, and the interpolation's noise can make it far too light.", "The remaining notes are on the crystal's structure and ground state.", "The gap in r²SCAN+rVV10 is typically 20 to 30% too narrow, by our tests.", "r²SCAN+rVV10 can choose the wrong magnetic order, or give one to a crystal that really has none."], "values": {"electron_mass_mₑ": 0.57, "electron_masses_by_direction_mₑ": {"in the ab plane": 0.55, "along c": 0.62}, "electron_density_of_states_mass_mₑ": 0.98, "effective_density_of_conduction_states_at_300_K_per_cm3": 2.4e+19, "distance_to_the_next_conduction_band_of_its_spin_eV": 0.0, "hole_mass_mₑ": 1.0, "hole_masses_by_direction_mₑ": {"in the ab plane": 0.67, "along c": "over 50"}, "hole_density_of_states_mass_mₑ": 2.1, "effective_density_of_valence_states_at_300_K_per_cm3": 7.7e+19, "distance_to_the_next_valence_band_of_its_spin_eV": 0.0}, "structure": {"cell": {"a": 4.215, "c": 16.47}, "sites": [["Cs", "1a", 0, 0, 0], ["Cs", "1b", "1/3", "2/3", 0.4928], ["Gd", "1c", "2/3", "1/3", 0.239], ["Gd", "1c", "2/3", "1/3", 0.7466], ["Se", "1a", 0, 0, 0.3358], ["Se", "1a", 0, 0, 0.6507], ["Se", "1b", "1/3", "2/3", 0.8429], ["S", "1b", "1/3", "2/3", 0.1527]], "relaxed_in": "r²SCAN+rVV10", "starting_structure": "a calculated one from the Open Quantum Materials Database"}, "ground_state": {"method": "r²SCAN+rVV10", "program": "dft", "energy_above_hull_meV_per_atom": 3, "magnetic_order": "antiferromagnetic"}, "notes_on_the_results": {"notes": ["Holes: 0.67 mₑ in the ab plane and over 1500 along c, with a harmonic mean of 1.01. Their density-of-states mass, with all bands and valleys, is 2.11 mₑ. At the edge's own wavevector, the next band of its spin lies 0.01 eV lower. Among the states within 0.1 eV of the edge, that vertical distance falls to zero.", "The magnetic cell is twice as large as the crystal's primitive cell. That folds the bands, so the next band can be the same one, brought from another wavevector."]}, "run_times": {"this_property": ["r²SCAN+rVV10 single point with band energies, 7 runs (16 atoms, 144 k-points, spin-polarised): from 42 s (bands at 1 k-point) to 2.8 min (bands at 320 k-points) on 16 vCPUs, summing to 14 min.", "BoltzTraP2, band interpolation and Boltzmann transport (16 atoms, 18 bands, 730 irreducible k-points): 27 s on 4 vCPUs (AMD EPYC).", "Together these used 3.7 vCPU-hours."]}}